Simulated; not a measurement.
{"formula": "BrF", "space_group": "P2_12_12_1", "property": "refractive index and optical absorption", "method": {"name": "r²SCAN+rVV10 by independent particles, moved to HSE06's gap, without excitons, local fields, phonons or spin–orbit coupling", "program": "dft", "known_error": "In our tests on 54 crystals with direct gaps over 1.2 eV, it missed the refractive index measured below the gap by 3% on average, while Abbe numbers were about a quarter too high, and absorption near the edge was often only half the measured."}, "notes": ["Local fields would lower the index and the absorption most for light polarised perpendicular to its chains.", "The onsets share the error of HSE06's gap. In our tests on 150 semiconductors to which it gave 1 to 4 eV, HSE06 missed the measured gap by 0.3 eV on average, and was up to about 1 eV too narrow in ionic ones.", "Coordinates of k are in the reciprocal axes of the conventional cell.", "The remaining notes are on the crystal's structure and ground state.", "The gap of a halide in r²SCAN+rVV10 is typically 25 to 35% too narrow, by our tests."], "values": {"refractive_index_at_long_wavelengths": 1.95, "electronic_permittivity": 3.78, "refractive_index_at_589_nm": 2.03, "refractive_index_at_589_nm_by_polarisation": {"along a": 2.26, "along b": 2.09, "along c": 1.71}, "birefringence_at_long_wavelengths": 0.478, "birefringence_at_589_nm": 0.554, "abbe_number": 14, "onset_of_direct_absorption_at_1_per_μm_eV": 3.52, "onset_above_band_gap_eV": 0.11, "onset_of_direct_absorption_at_10_per_μm_eV": 3.68, "direct_absorption_at_589_nm_per_μm": 0, "efficiency_of_an_ideal_solar_cell_0.5_μm_thick_by_direct_absorption_percent": 1.2}, "structure": {"cell": {"a": 6.696, "b": 7.721, "c": 6.78}, "sites": [["Br", "4a", 0.0889, 0.0643, 0.1855], ["Br", "4a", 0.1499, 0.7437, 0.7698], ["F", "4a", 0.0361, 0.377, 0.8617], ["F", "4a", 0.1526, 0.3925, 0.4262]], "relaxed_in": "r²SCAN+rVV10", "starting_structure": "a calculated one from the Alexandria database"}, "ground_state": {"method": "r²SCAN+rVV10", "program": "dft", "energy_above_hull_meV_per_atom": 36, "magnetic_order": "none"}, "notes_on_the_results": {"notes": ["Every transition is moved up by 1.05 eV, which makes the least direct gap 3.43 eV, as in HSE06. That is also its band gap, to within 0.02 eV.", "The transition across r²SCAN+rVV10's least direct gap, at a point near k = (0.12, 0, 0), is forbidden or nearly so: its Kane energy 2|p|²/m is under 0.01 eV. The first transition at that point whose mean Kane energy is 1 eV or more lies 1.48 eV higher.", "Some polarisation reaches 1 per μm at 3.48 eV, and at 3.58 eV all of them do, a spread of 0.11 eV. By axis, it is first reached at 3.58 eV along a, 3.48 eV along b and 3.52 eV along c.", "Up to 10 eV, the mean ε₂, smoothed by 0.1 eV, has 7 peaks, of which the lowest in energy and the most prominent are 3.3 at 3.9 eV, 7.3 at 5.2 eV, 6.5 at 5.6 eV and 6.1 at 8.1 eV."]}, "run_times": {"this_property": ["HSE06 single point with band energies (16 atoms, 36 k-points, bands at 8 k-points): 64 s on 16 vCPUs (Intel Xeon).", "r²SCAN+rVV10 single point with independent-particle optics (16 atoms, 54 k-points, 122 bands, k·p interpolation between the k-points): 62 s on 4 vCPUs (Intel Xeon).", "r²SCAN+rVV10 single point with independent-particle optics (16 atoms, 54 k-points, 1 k-point for the optics, 27 empty bands): 43 s on 4 vCPUs (Intel Xeon).", "Together these used 24 vCPU-minutes."]}}